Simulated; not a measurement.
{"formula": "CrVMo2O6", "space_group": "R3", "property": "spontaneous polarisation and its reversal", "method": {"name": "r²SCAN+U (U = 1 eV on Cr, 1 eV on V and 2.7 eV on Mo), with a search for a non-polar structure from which the Berry phase could be followed, at 0 K", "program": "Our DFT code, with our own scripts for that search", "known_error": "The error of these figures isn't known, since our tests against measurement counted no such run."}, "notes": ["References were sought only in the cell of the crystal's magnetic order. An antipolar order that needs a larger cell wasn't tried, and could lie far lower, even below the crystal.", "The search can miss a real ferroelectric, as in our tests it did NaNO₂, which reverses by turning its groups.", "The remaining notes are on the crystal's structure and ground state.", "In r²SCAN+U, our DFT code puts Mo₂O₃, of which our lists have no measured sample, 0.2 eV per Mo below a mixture of Mo and MoO₂, with the metal at its fitted energy. VASP, whose U acts on other orbitals, puts it 0.1 eV above. So the energy of a reaction in which trivalent Mo changes its valence is unsure by a few tenths of an eV per Mo, which can bear on the energy above the hull.", "The gap in r²SCAN+U may be too narrow, but a U on Mo or W can also open a gap in a crystal that is really a metal.", "r²SCAN+U can choose the wrong magnetic order, or give one to a crystal that really has none."], "caution": "Some of these results are doubtful; see the notes after them.", "values": {"spontaneous_polarisation_μC_per_cm2": null, "switching_barrier_upper_bound_meV_per_atom": null, "polar_well_depth_upper_bound_meV_per_atom": null, "ideal_switching_field_upper_bound_MV_per_cm": null}, "structure": {"cell": {"a": 5.167, "c": 14.234}, "sites": [["Cr", "3a", 0, 0, 0], ["V", "3a", 0, 0, 0.4971], ["Mo", "3a", 0, 0, 0.1941], ["Mo", "3a", 0, 0, 0.6923], ["O", "9b", 0.0112, 0.3705, 0.2615], ["O", "9b", 0.0219, 0.7051, 0.0935]], "relaxed_in": "r²SCAN+U (U = 1 eV on Cr, 1 eV on V and 2.7 eV on Mo)", "starting_structure": "a calculated one from the Alexandria database"}, "ground_state": {"method": "r²SCAN+U", "program": "our DFT code", "energy_above_hull_meV_per_atom": 29, "magnetic_order": "antiferromagnetic", "kind_of_order_is_decided_in_this_method": false}, "notes_on_the_results": {"notes": ["Those differ slightly, which adds to the error of any difference between the runs, and can by itself fail a check.", "This run failed a check, so its figures are only in these notes, as calculated, and aren't given as values. The non-polar structure that was found is so distant that, without a firm path to it, it says little of the polar well.", "No polarisation or barrier is given. The reference is a non-polar structure halfway to the reversed crystal, but the moments change on the way to it. Each atom is taken straight to a nearby place of its kind in the reversed copy, so routes on which a group turns far, and most on which layers slide, aren't tried.", "Relaxed with its symmetry held, the reference has space group P-1, and came out 296 meV per atom above the crystal.", "With its own axes and origin, it has a = 5.14 Å, b = 5.174 Å, c = 5.619 Å, alpha = 107.27°, beta = 102.17° and gamma = 114.59°, with Cr at 1a (0, 0, 0), V at 1c (0, 0.5, 0), Mo at 2i (0.1958, 0.8682, 0.5388), O at 2i (0.0894, 0.3881, 0.2965), O at 2i (0.1913, 0.2547, 0.804) and O at 2i (0.3429, 0.9625, 0.2201).", "Another reference, in space group P-1, lies 540 meV per atom above the crystal. It gives no polarisation, since it came out with no gap, or one under 0.15 eV, which in a magnet may be a failing of the calculation.", "The search found only far references, which take a large shear, or a shift of over 1.2 Å for some atom or 0.56 Å as a root mean square. A real crystal may well not switch by so long a route.", "With a U this crystal's electrons have several states, which weren't searched again in the reference. That could therefore lie lower, so its energy, the well's depth and the field aren't given as values. Where a reference slides back into the crystal, it is relaxed again from a symmetric filling of the orbitals, which can leave it tens of meV per atom too high.", "The remaining notes are on the crystal's structure and ground state.", "The magnetic order is undecided, since the lowest states are too close to rank with confidence."]}, "run_times": {"this_property": ["The learned potential PET-OMat, screening of polarisation-switching paths (20 atoms, 2 paths): 16 s on 4 vCPUs (AMD EPYC).", "Our DFT code, r²SCAN+U relaxation, 6 runs (20 atoms, spin-polarised): from 12 s (40 k-points, 2 steps) to 2.8 min (60 k-points, 31 steps) on 16 vCPUs (AMD EPYC), summing to 6.8 min.", "Our DFT code, r²SCAN+U single point, 3 runs (20 atoms, spin-polarised): from 22 s (168 k-points) to 68 s (360 k-points) on 16 vCPUs (AMD EPYC), summing to 2.2 min.", "Our DFT code, r²SCAN+U single point with band energies, 3 runs (20 atoms, 168 k-points, spin-polarised): from 23 s (bands at 15 k-points) to 50 s (bands at 156 k-points) on 16 vCPUs (AMD EPYC), summing to 1.8 min.", "Our DFT code, r²SCAN+U single point with Berry-phase polarisation, 8 runs (20 atoms, 5×5×5 k-mesh, spin-polarised): 12 to 37 s each on 16 vCPUs (AMD EPYC), summing to 3.9 min.", "Our DFT code, r²SCAN+U single point with Berry-phase polarisation, 3 runs (20 atoms, 5×5×5 k-mesh, spin-polarised): 3.0 to 3.6 min each on 16 vCPUs (AMD EPYC), summing to 9.6 min.", "Together these used 6.5 vCPU-hours."]}}